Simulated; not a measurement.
{"formula": "C5H18CeClO10", "space_group": "P-1", "property": "band gap", "method": {"name": "HSE06, without phonons or spin–orbit coupling", "program": "dft", "known_error": "We have no test on such magnets, and in our tests on 44 magnetic insulators of 3d metals HSE06 missed the measured gap by 0.7 eV on average."}, "notes": ["Coordinates of k are in the reciprocal axes of the conventional cell.", "The remaining notes are on the crystal's structure and ground state.", "r²SCAN leaves the 4f electron of trivalent Ce at the Fermi level, which can make an insulator a metal. A partly filled 4f shell has several states in r²SCAN, and a calculation can end in one that is up to 0.1 eV per atom above the lowest.", "r²SCAN+rVV10 can choose the wrong magnetic order, or give one to a crystal that really has none."], "caution": "The crystal's structure or ground state is in some doubt; see the notes after the results.", "values": {"band_gap_eV": 4.47, "gap_type": "direct", "valence_top_at": "zone-boundary point k = (0.5, −0.5, 0.5)", "conduction_bottom_at": "zone-boundary point k = (0.5, −0.5, 0.5)", "least_direct_gap_eV": 4.47}, "structure": {"cell": {"a": 7.839, "b": 8.603, "c": 10.346, "alpha": 110.27, "beta": 95.92, "gamma": 103.27}, "sites": [["Ce", "2i", 0.0247, 0.0732, 0.2128], ["H", "2i", 0.0274, 0.4997, 0.2669], ["H", "2i", 0.0447, 0.2421, 0.6987], ["H", "2i", 0.0213, 0.338, 0.5147], ["H", "2i", 0.1189, 0.4399, 0.9174], ["H", "2i", 0.1976, 0.6601, 0.3328], ["H", "2i", 0.2063, 0.4197, 0.4865], ["H", "2i", 0.2313, 0.2029, 0.6898], ["H", "2i", 0.2658, 0.5786, 0.0796], ["H", "2i", 0.3001, 0.7887, 0.6592], ["H", "2i", 0.3183, 0.9383, 0.3252], ["H", "2i", 0.3347, 0.0996, 0.4595], ["H", "2i", 0.3454, 0.9843, 0.6837], ["H", "2i", 0.3179, 0.5608, 0.7857], ["H", "2i", 0.4293, 0.6495, 0.4999], ["H", "2i", 0.433, 0.4777, 0.8876], ["H", "2i", 0.4493, 0.2175, 0.9209], ["H", "2i", 0.486, 0.6355, 0.6441], ["H", "2i", 0.4466, 0.8582, 0.9655], ["C", "2i", 0.1272, 0.7059, 0.9794], ["C", "2i", 0.2169, 0.566, 0.9727], ["C", "2i", 0.3277, 0.213, 0.0932], ["C", "2i", 0.3707, 0.5805, 0.8939], ["C", "2i", 0.4919, 0.2437, 0.0322], ["O", "2i", 0.0564, 0.7048, 0.8622], ["O", "2i", 0.0711, 0.6218, 0.3335], ["O", "2i", 0.0998, 0.3196, 0.4462], ["O", "2i", 0.1159, 0.1669, 0.7136], ["O", "2i", 0.1304, 0.8164, 0.0972], ["O", "2i", 0.1868, 0.0996, 0.0116], ["O", "2i", 0.2666, 0.8954, 0.7051], ["O", "2i", 0.2697, 0.0354, 0.3625], ["O", "2i", 0.3284, 0.2886, 0.2216], ["O", "2i", 0.381, 0.6157, 0.5725], ["Cl", "2i", 0.4922, 0.7684, 0.3431]], "relaxed_in": "r²SCAN+rVV10", "starting_structure": "a measured one from the Crystallography Open Database"}, "ground_state": {"method": "r²SCAN+rVV10", "program": "dft", "energy_above_hull_meV_per_atom": 47, "band_gap_eV": 1.06, "magnetic_order": "ferromagnetic", "kind_of_order_is_decided_in_this_method": false}, "notes_on_the_results": {"notes": ["Both edges belong to the majority spin.", "The valence bands are as high at the zone-boundary point k = (0, 0.5, −0.5), to within 0.01 eV.", "The remaining notes are on the crystal's structure and ground state.", "The magnetic order is undecided, since the lowest states are too close to rank with confidence."]}, "run_times": {"this_property": ["HSE06 single point with band energies (70 atoms, 12 k-points, bands at 6 k-points, spin-polarised): 16 min on 32 vCPUs (AMD EPYC)."]}}